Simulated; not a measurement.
{"formula": "Ag2PtCl2F4", "space_group": "C2/m", "property": "band gap", "method": {"name": "HSE06, without phonons or spin–orbit coupling, but for the values that name the coupling", "program": "dft", "known_error": "We have no test on such crystals, and in our tests on nine compounds of Pd, Pt or Ir without moments, none an oxide, fluoride or chloride, HSE06 missed the measured gap by 0.3 eV on average, either way."}, "notes": ["If this gap lies between the filled and the empty d levels of Pt, excitations within that shell can absorb light far below it.", "HSE06's band edges were sought on its k-mesh, at points where the ground state's bands lie at or near their edges, and where its own levels pointed to a narrower gap. So a place that symmetry doesn't fix is usually taken from those bands, and is only rough.", "The change that spin–orbit coupling makes to the gap is from HSE06 made self-consistent with it.", "Coordinates of k are in the reciprocal axes of the conventional cell."], "structure": {"cell": {"a": 10.84, "b": 5.651, "c": 4.752, "beta": 99.22}, "sites": [["Ag", "4i", 0.3608, 0, 0.3004], ["Pt", "2a", 0, 0, 0], ["Cl", "4i", 0.1875, 0, 0.8269], ["F", "8j", 0.061, 0.2576, 0.2613]], "relaxed_in": "r²SCAN", "starting_structure": "a calculated one from the Alexandria database"}, "values": {"band_gap_eV": 2.51, "gap_type": "indirect", "valence_top_at": "near k = (0.37, 0.42, 0.27)", "conduction_bottom_at": "near k = (0.92, 0, −0.17)", "least_direct_gap_eV": 2.89, "least_direct_gap_at": "near k = (1, 0.2, 0)", "band_gap_with_spin_orbit_eV": 2.56, "least_direct_gap_with_spin_orbit_eV": 2.92}, "ground_state": {"method": "r²SCAN", "program": "dft", "energy_above_hull_meV_per_atom": 22, "band_gap_eV": 1.38, "band_gap_with_spin_orbit_eV": 1.4, "magnetic_order": "none"}, "run_times": {"this_property": ["HSE06 single point with band energies, 2 runs (9 atoms): 14 s (30 k-points, bands at 3 k-points) and 38 s (135 k-points, bands at 7 k-points) on 16 vCPUs (Intel Xeon).", "HSE06+SOC single point with band energies (9 atoms, 30 k-points, bands at 3 k-points): 88 s on 16 vCPUs (Intel Xeon).", "Together these used 37 vCPU-minutes."]}}